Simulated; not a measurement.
{"formula": "SmOF", "space_group": "Pnma", "property": "large polarons", "method": {"name": "r²SCAN, by Fröhlich's model and Feynman's solution of it, from the band masses, the Born charges and the vibrations at Γ", "program": "our DFT code", "known_error": "In our tests on six simple semiconductors and halides, the electrons' coupling lay within 20% of the value that follows from measurements in five (listed by Devreese, arXiv:cond-mat/0004497) and was half of it in CuCl (whose measured phonon we took from memory), and holes, edges of d or f bands and compounds of Pb, Bi or Po weren't tested; none of those tests used our PAW files with 4f in the core."}, "notes": ["With 4f held in the core, the band edges are those of the other electrons, and the real crystal may have a 4f level between them.", "Masses are in electron masses, at the polar phonons' energy from each band edge, and α is the Fröhlich coupling. The model leaves out short-range forces, which can trap a carrier whatever its α.", "Here k is in the reciprocal vectors of the cell that is given.", "The remaining notes are on the crystal's structure and ground state.", "Sm is calculated as trivalent, with its 4f electrons held in the core, so their moment and levels are left out. Its PAW file is pslibrary's, regenerated with an added f projector that was set by agreement with VASP.", "Sm's empty 4f level may really lie below the conduction band, and narrow the gap.", "The gap in r²SCAN is usually too narrow, unless a real 4f level lies inside it."], "values": {"electron_frohlich_coupling": 3.65, "electron_polaron_binding_meV": 213, "electron_polaron_mass_m_e": 3.0, "hole_frohlich_coupling": 4.42, "hole_polaron_binding_meV": 261, "hole_polaron_mass_m_e": 5.3, "mean_longitudinal_polar_phonon_meV": 55}, "structure": {"cell": {"a": 6.166, "b": 3.758, "c": 6.846}, "sites": [["Sm", "4c", 0.2232, 0.25, 0.0999], ["O", "4c", 0.35, 0.25, 0.419], ["F", "4c", 0.4783, 0.25, 0.8376]], "relaxed_in": "r²SCAN", "starting_structure": "a calculated one from the Open Quantum Materials Database"}, "ground_state": {"method": "r²SCAN", "program": "our DFT code", "energy_above_hull_meV_per_atom": 35, "magnetic_order_without_4f_moments": "none"}, "notes_on_the_results": {"notes": ["ε∞ is 3.56 and ε₀ is 15.7, and 1/ε∞ − 1/ε₀, as a mean over directions, is 0.217. The longitudinal polar modes that screen most lie between 30 and 74 meV.", "Electrons, at a point near k = (0, 0.24, 0): the conductivity mass is 1.3, and α uses ⟨√m⟩² = 1.1. Summed over the polar modes, α is 3.65, and with a mean phonon of 55 meV the length √(ħ/2mω) is 7.9 Å. The polaron is bound by 213 meV, and its mass is 3.0. Another valley at a point near k = (0, 0, 0.25), 0.07 eV further from the gap, is left out.", "Holes, at a point near k = (0, 0.38, 0): the conductivity mass is 1.6, and α uses ⟨√m⟩² = 1.6. Summed over the polar modes, α is 4.42, and with a mean phonon of 55 meV the length √(ħ/2mω) is 6.5 Å. The polaron is bound by 261 meV, and its mass is 5.3.", "Each band within 0.12 eV of an edge is calculated out to 0.4 Å⁻¹ from it, and interpolated smoothly between the calculated directions. The conductivity mass is from the carriers' mean squared speed in those bands, by Boltzmann's weights. Their kT is set to two fifths of the phonons' energy, so that a parabolic band's current would be carried at that energy.", "For the coupling and the range of masses, a band is taken as a parabola in each direction, which understates α and the polaron's mass where it flattens further out. Where it doesn't reach the phonons' energy, the parabola is fitted where it comes nearest to that, and is rough. In the coupling, a split-off band counts by its Boltzmann factor at 300 K, or is left out if it's over 0.04 eV away and flat in some direction. A polaron's mass is the conductivity mass times the factor that Feynman's whole solution gives for the ellipsoid that best fits its band.", "The remaining notes are on the crystal's structure and ground state.", "The crystal lies 35 meV per atom above another structure of this formula, one from the Materials Project in space group R-3m."]}, "run_times": {"this_property": ["Our DFT code, r²SCAN DFPT Γ-point phonons, permittivity and Born charges with their ground state (12 atoms, 60 k-points): 2.5 min on 16 vCPUs (Intel Xeon).", "Our DFT code, r²SCAN single point with band energies, 6 runs (12 atoms, 60 k-points): from 8 s (bands at 1 k-point) to 17 s (bands at 99 k-points) on 4 vCPUs (Intel Xeon), summing to 68 s.", "Together these used 45 vCPU-minutes."]}}